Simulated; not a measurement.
{"formula": "CdAl4As4Se", "space_group": "R3m", "property": "point defect", "of": {"defect": "O on As's site", "site": ["As", "3a", 0, 0, 0.0512]}, "method": {"name": "r²SCAN supercell at one k-point, searched from several starting structures in PBEsol, corrected for its size, and set against HSE06's band edges", "program": "VASP 6.6.1, with our DFT code for the band edges and the permittivity, and pydefect 0.10.1 for the correction", "known_error": "Twenty donors' levels were 0.15 eV from measured ones on average, but the seven deeper than 0.1 eV were 0.4 off and the worst 1.4; formation energies were 0.5 eV off for Schottky and Frenkel pairs, nearly all in halides, and a like calculation of neutral oxygen vacancies was 0.8 eV off."}, "notes": ["O₂ is taken as no richer than at 1000 K and 1 bar, and all else is at 0 K.", "Only the nearest neighbours are listed, so longer bonds may be left out.", "The remaining notes are on the crystal's structure and ground state.", "The gap in r²SCAN is typically 20 to 30% too narrow, by our tests."], "values": {"host_band_gap_eV": 2.24, "stable_charges": [1, -1], "transition_levels": [{"charges": "+1/-1", "above_valence_band_eV": 1.17, "below_conduction_band_eV": 1.07}], "formation_energy_with_fermi_level_at_valence_band_top_eV": {"+1": 1.76, "0": 3.14, "-1": 4.1}, "formation_energy_with_fermi_level_in_mid_gap_eV": 2.88, "growth_for_these_energies": {"favours_the_defect": "most", "chemical_potentials_from_elements_at_0_K_eV": {"O": -5.28, "As": -0.9}, "in_equilibrium_with": ["the phases into which the crystal would decompose, in its place", "elemental Cd", "solid AlAs from the Materials Project", "solid CdSe from the Materials Project", "solid Al₂O₃ from the Materials Project", "solid CdAl₂Se₄ from the Materials Project"]}, "capture_of_a_carrier": {"charge_before": 0, "captures": "electron", "zero_phonon_line_eV": 1.28, "relaxation_energy_eV": 0.93, "mean_phonon_energy_meV": 17, "huang_rhys_factor": 56.1, "classical_barrier_to_nonradiative_capture_eV": 0.03, "emission_peak_if_radiative_eV": null, "emission_width_at_300_K_eV": null}}, "structure": {"cell": {"a": 4.05, "c": 50.354}, "sites": [["Cd", "3a", 0, 0, 0], ["Al", "3a", 0, 0, 0.1964], ["Al", "3a", 0, 0, 0.4], ["Al", "3a", 0, 0, 0.5944], ["Al", "3a", 0, 0, 0.7982], ["As", "3a", 0, 0, 0.0512], ["As", "3a", 0, 0, 0.2455], ["As", "3a", 0, 0, 0.4491], ["As", "3a", 0, 0, 0.8473], ["Se", "3a", 0, 0, 0.642]], "relaxed_in": "r²SCAN", "starting_structure": "a calculated one, made by putting other elements into a structure from the Materials Project or the Crystallography Open Database and relaxing it with the learned potential PET-OMat"}, "ground_state": {"method": "r²SCAN", "program": "our DFT code", "energy_above_hull_meV_per_atom": 11, "magnetic_order": "none"}, "notes_on_the_results": {"notes": ["Charges from +1 to −1 were calculated, in a supercell of 70 atoms whose images lie 10.7 Å apart. There, at one mean-value k-point, away from Γ, VASP relaxed 13 defect structures with PBEsol, and then, with r²SCAN, the best at each charge that the defect held. A relaxation stops, often at its first step in the second functional, once it is predicted to gain under 4 meV more in the first or 8 meV in the second, and that gain is counted. One that runs out of steps may have up to 50 meV left. The size correction (after Kumagai and Oba) uses a static permittivity of 10.2 to 10.5 by axis. Of three sites it is on the one that is lowest at a charge of +1, by 0.53 and 0.65 eV in PBEsol. Its other charges were started only there, and on another site its levels may differ. Of the four sites that As has, only three were calculated.", "Aligned by the mean electrostatic potential, HSE06's valence-band top lies 0.24 eV below r²SCAN's, and its conduction-band bottom 0.07 eV above r²SCAN's, whose gap is 1.93 eV with the supercell's settings. Unless it is said below, a deep level stays put while those edges move, so its depth changes by that edge's shift.", "The level (+1/−1) takes more than one electron at once (negative U), and there the charge 0 lies 0.21 eV higher.", "At a charge of +1, it has 3 Al at 1.94 Å, where As had 3 Al at 2.46 Å and 1 Cd at 2.58 Å (of which 1 Cd is now 4.13 Å away), and lies 0.6 Å off the site, and one Cd atom has moved 1.0 Å away from the defect's site. At a charge of −1, it has 2 Al at 1.76 Å and 1 Cd at 2.72 Å, where As had 3 Al at 2.46 Å and 1 Cd at 2.58 Å (of which 1 Al is now 3.32 Å away), and lies 1.1 Å off the site, and one Cd atom has moved 1.2 Å towards the defect's site.", "These energies put the crystal 11 meV per atom above its competing phases of other formulas, which is within the functional's error, so it is taken as level with them, which narrows the chemical potentials' range or fixes them.", "At a charge of 0 the defect can capture an electron from the conduction-band bottom, which frees 1.28 eV. The atoms then move, by 14.6 amu^½ Å in mass-weighted distance, and give 0.93 eV to phonons, so the emission peaks at 0.36 eV. Of that relaxation, 0.03 eV is the correction for the cell's size, mostly for the ions' polarisation beyond it. The motion and its forces are only those within the cell. By the forces that set off that motion, the phonons' mean energy is 17 meV, and so the Huang–Rhys factor is 56. That makes the band 0.29 eV wide at half its height in the cold, and 0.52 eV at 300 K. The two states' parabolas cross 0.03 eV up, which is the classical barrier to capture without light. Any error in HSE06's gap passes into these energies. This capture is at the level (0/−1), 0.95 eV above the valence-band top and 1.28 eV below the conduction-band bottom. That isn't among the levels above, since the state at a charge of 0 misses being stable by 0.21 eV where it comes nearest. In that state, with one unpaired electron and 43% of the atoms' spin on one Cd, it has 3 Al at 1.93 Å, where As had 3 Al at 2.46 Å and 1 Cd at 2.58 Å (of which 1 Cd is now 3.16 Å away), and lies 0.6 Å off the site. Stiff modes rule the phonons' mean energy, so the Huang–Rhys factor is a lower bound. By these energies so much of what the capture frees goes to phonons that it would hardly give light, so its peak and width are only for information. In our tests in GaN, this method's emission peaks were 0.15 to 0.9 eV too low."]}, "run_times": {"this_property": ["Our DFT code, r²SCAN single point (10 atoms, 49 k-points): 10 s on 4 vCPUs (AMD EPYC).", "Our DFT code, HSE06 single point with band energies (10 atoms, 49 k-points, bands at 1 k-point): 46 s on 16 vCPUs (AMD EPYC).", "Our DFT code, r²SCAN single point with band energies (10 atoms, 100 k-points, bands at 4 k-points): 12 s on 4 vCPUs (AMD EPYC).", "Our DFT code, r²SCAN DFPT Γ-point phonons, permittivity and Born charges with their ground state (10 atoms, 100 k-points, 675-point k-mesh for the density and further k-points of its own for the field's response): 54 s on 16 vCPUs (AMD EPYC).", "pydefect, finite-size charge corrections, 14 runs: 2 to 4 s each on 4 vCPUs (AMD EPYC), summing to 34 s.", "Its runs, timed or not, include those on the perfect crystal, and any on an element, but not those behind its hull of competing phases."]}}